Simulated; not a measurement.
{"title": "The residual resistivity of amorphous Ru36W54N10", "composition, at.%": {"Ru": 35.7, "W": 54.3, "N": 10.0}, "series": ["The residual resistivity of amorphous Ru–W–N with Ru:W about 2:3", "The residual resistivity of amorphous Ru–W–N with about 10 at.% N"], "method": "The Kubo–Greenwood formula, summed by our own script on the levels and velocities of plane-wave PAW DFT in VASP 6.6.1, in r²SCAN, PBEsol and LDA, all on structures that PBEsol relaxed at 520 eV on 2×2×2 k-points. Each method has one self-consistent run on each cell, on 8 other inequivalent k-points, at 400 eV, with a Gaussian smearing of 0.1 eV and the PBE PAW datasets N, Ru and W. The runs have no spin, and no moments were tried. A periodic cell conducts perfectly by itself, so each one's conductivity, as a mean over directions, was summed with an added scattering rate η of 0.1 to 0.5 eV (a Lorentzian's half width), and fitted to 1/(ρ + aη) + cη. The result is the cells' mean ρ, and the extrapolation is our own. The atoms are at rest, so it leaves out phonons, as well as grain boundaries, surfaces, spin–orbit coupling and localisation beyond the cell.", "structures found by": "Three glasses of 140 atoms in a cube were quenched on the learned potential PET-MAD-XS, which has no spin, with every mass set to 40 u. Each random packing was held at 4200 K for 4 ps, cooled to 1260 K at a fixed volume, in 20 ps, and then further at zero pressure. The learned potential PET-MAD relaxed its atoms, and PBEsol then relaxed those and its volume. That is a far faster quench than any real one, and a deposited film may be less dense, differently ordered, partly crystalline or of several phases.", "our tests": "We haven't tested the size of the glass's cell, or the speed of its quench.", "lab check": "This method missed its lab check on glasses. r²SCAN (or PBEsol, for one with moments) was off by a factor of 1.5 on average, where our limit for passing is 1.35, against the measured resistivities of 14 amorphous alloys of transition metals with Si, Al or N. It was too low for 12 of them, and sevenfold too low for the richest in Si. It also put two of Ti with Si in the wrong order, among three pairs that differ only in composition. All were of two elements, only one had N, and none had Cu, Ru, Rh, Ir, B, C, O or two transition metals.", "results": {"r²SCAN": {"the residual resistivity, in µΩ·cm": 137, "the same from each cell alone, µΩ·cm": [135, 135, 141], "the same from η of 0.2 to 0.6 eV, µΩ·cm": 136, "states at the Fermi level, per eV and atom": 0.68}, "PBEsol": {"the residual resistivity, in µΩ·cm": 131, "the same from each cell alone, µΩ·cm": [128, 130, 135], "the same from η of 0.2 to 0.6 eV, µΩ·cm": 130, "states at the Fermi level, per eV and atom": 0.73}, "LDA": {"the residual resistivity, in µΩ·cm": 129, "the same from each cell alone, µΩ·cm": [126, 128, 133], "the same from η of 0.2 to 0.6 eV, µΩ·cm": 128, "states at the Fermi level, per eV and atom": 0.73}}, "the methods' range, as % of their mean": 6, "each element's rough share of the states at the Fermi level within the atoms' spheres, in r²SCAN, %": {"Ru": 46, "W": 53, "N": 1}, "the relaxed cells, in PBEsol": {"density, g/cm³": 16.1, "shortest and typical distance from an atom of the first element to the nearest of the second, Å": {"N–N": [2.47, 3.06], "N–Ru": [1.93, 2.1], "N–W": [1.95, 2.03], "Ru–Ru": [2.41, 2.61], "Ru–W": [2.36, 2.55], "W–W": [2.5, 2.67]}}, "the first cell": {"vectors, Å": [[12.558, 0.0, 0.0], [0.0, 12.558, 0.0], [0.0, 0.0, 12.558]], "atoms, Å": [["N", 5.25, 7.9, 2.44], ["N", 0.15, 2.23, 2.16], ["N", 5.56, 11.77, 3.24], ["N", 6.67, 6.71, 11.57], ["N", 1.38, 7.87, 2.37], ["N", 3.95, 5.29, 5.69], ["N", 3.77, 2.05, 7.36], ["N", 7.84, 0.08, 2.87], ["N", 7.56, 2.72, 3.37], ["N", 1.39, 11.97, 0.01], ["N", 0.34, 11.57, 2.51], ["N", 5.47, 3.34, 8.7], ["N", 10.49, 6.58, 6.21], ["N", 12.16, 5.27, 9.04], ["Ru", 11.87, 7.62, 5.1], ["Ru", 0.14, 1.02, 12.11], ["Ru", 11.15, 11.8, 10.49], ["Ru", 2.5, 12.51, 8.87], ["Ru", 7.98, 8.92, 1.17], ["Ru", 3.55, 9.76, 12.53], ["Ru", 4.79, 5.97, 1.67], ["Ru", 7.14, 12.01, 7.51], ["Ru", 4.28, 2.22, 4.23], ["Ru", 12.17, 6.69, 2.56], ["Ru", 1.78, 2.48, 0.88], ["Ru", 11.24, 8.61, 1.24], ["Ru", 9.76, 10.04, 12.24], ["Ru", 10.65, 5.24, 0.87], ["Ru", 5.17, 8.78, 7.93], ["Ru", 2.31, 3.14, 8.16], ["Ru", 5.58, 0.64, 12.46], ["Ru", 11.02, 1.07, 8.03], ["Ru", 8.94, 7.56, 5.19], ["Ru", 10.07, 10.68, 2.16], ["Ru", 11.76, 3.16, 3.82], ["Ru", 3.66, 1.06, 1.71], ["Ru", 0.54, 12.25, 7.22], ["Ru", 6.63, 3.26, 10.54], ["Ru", 0.4, 0.89, 9.57], ["Ru", 10.16, 0.12, 0.26], ["Ru", 7.67, 7.66, 7.81], ["Ru", 9.64, 8.78, 9.64], ["Ru", 4.55, 9.02, 10.35], ["Ru", 8.87, 0.78, 9.25], ["Ru", 0.78, 3.29, 6.02], ["Ru", 6.75, 2.25, 5.25], ["Ru", 8.48, 3.73, 6.48], ["Ru", 6.28, 10.57, 11.88], ["Ru", 8.0, 1.31, 11.8], ["Ru", 3.26, 7.21, 8.82], ["Ru", 10.96, 11.29, 6.28], ["Ru", 2.88, 9.96, 4.22], ["Ru", 2.57, 9.83, 8.58], ["Ru", 11.71, 7.21, 9.31], ["Ru", 0.55, 5.33, 4.54], ["Ru", 4.25, 2.76, 11.96], ["Ru", 2.77, 0.62, 11.75], ["Ru", 4.8, 11.36, 8.38], ["Ru", 2.92, 11.37, 6.55], ["Ru", 6.6, 3.23, 0.65], ["Ru", 9.61, 10.99, 8.39], ["Ru", 1.25, 8.81, 0.48], ["Ru", 5.28, 10.54, 5.95], ["Ru", 12.51, 3.72, 11.78], ["W", 9.13, 3.35, 9.06], ["W", 6.98, 7.02, 3.12], ["W", 5.71, 6.87, 9.73], ["W", 4.55, 6.71, 4.3], ["W", 10.75, 5.05, 10.57], ["W", 12.22, 10.0, 8.67], ["W", 8.18, 9.57, 3.66], ["W", 1.4, 5.53, 9.91], ["W", 6.42, 8.27, 5.62], ["W", 1.81, 7.52, 4.49], ["W", 12.24, 3.28, 8.9], ["W", 11.79, 1.03, 5.4], ["W", 1.05, 11.93, 4.38], ["W", 5.06, 6.34, 7.02], ["W", 6.81, 4.88, 8.27], ["W", 10.38, 5.32, 4.58], ["W", 6.92, 2.1, 7.96], ["W", 2.28, 1.29, 6.13], ["W", 0.71, 9.88, 6.0], ["W", 3.37, 8.57, 2.17], ["W", 7.78, 6.04, 0.66], ["W", 8.94, 0.85, 6.38], ["W", 2.32, 5.43, 6.95], ["W", 10.96, 2.63, 1.04], ["W", 1.5, 8.3, 10.33], ["W", 10.52, 8.54, 7.21], ["W", 0.38, 9.54, 3.04], ["W", 9.47, 5.89, 7.94], ["W", 7.66, 8.49, 11.09], ["W", 9.95, 7.29, 12.03], ["W", 4.36, 1.64, 9.39], ["W", 3.4, 8.53, 6.24], ["W", 5.03, 0.68, 6.52], ["W", 2.85, 4.35, 4.3], ["W", 8.85, 3.73, 12.07], ["W", 9.5, 12.26, 4.11], ["W", 11.8, 9.12, 11.21], ["W", 6.9, 12.08, 4.74], ["W", 4.11, 3.6, 1.91], ["W", 7.27, 5.57, 5.43], ["W", 8.24, 5.86, 10.37], ["W", 8.65, 4.41, 2.51], ["W", 4.81, 3.6, 6.51], ["W", 7.08, 9.99, 9.02], ["W", 12.19, 11.07, 0.6], ["W", 12.09, 5.59, 7.0], ["W", 11.48, 0.53, 2.65], ["W", 10.86, 3.24, 6.61], ["W", 4.17, 11.51, 10.77], ["W", 8.62, 1.71, 1.76], ["W", 9.62, 7.09, 2.56], ["W", 4.91, 11.31, 1.41], ["W", 1.95, 2.75, 10.58], ["W", 2.47, 4.7, 12.42], ["W", 2.32, 6.03, 2.2], ["W", 1.28, 11.02, 10.78], ["W", 6.1, 4.24, 3.47], ["W", 4.17, 4.63, 9.64], ["W", 3.85, 12.3, 4.15], ["W", 1.0, 7.8, 7.5], ["W", 6.13, 1.26, 2.63], ["W", 0.38, 4.38, 1.83], ["W", 5.63, 9.65, 3.47], ["W", 10.68, 9.68, 4.47], ["W", 5.63, 8.1, 0.34], ["W", 7.87, 11.67, 1.08], ["W", 10.66, 1.97, 10.83], ["W", 6.41, 0.21, 10.0], ["W", 5.32, 5.18, 11.93], ["W", 0.19, 6.53, 12.23], ["W", 8.52, 11.41, 10.77], ["W", 8.43, 10.18, 6.2], ["W", 3.33, 7.04, 11.69], ["W", 2.27, 11.45, 1.78], ["W", 1.64, 1.89, 3.59], ["W", 9.43, 2.51, 4.31]]}, "run_times": ["melting and quenching, on the learned potential PET-MAD-XS, 3 runs (140 atoms): 1,224 to 1,264 s each on 4 vCPUs (AMD EPYC).", "relaxations with the learned potential PET-MAD, and not DFT, 3 runs (140 atoms): 33 to 61 s each on 4 vCPUs (AMD EPYC).", "PBEsol relaxation, in VASP, 6 runs (140 atoms): 311 to 4,110 s each on 32 vCPUs (AMD EPYC, Intel Xeon).", "r²SCAN single point with optical matrix elements, in VASP, 3 runs (140 atoms): 1,228 to 1,501 s each on 32 vCPUs (Intel Xeon).", "PBEsol single point with optical matrix elements, in VASP, 3 runs (140 atoms): 759 to 1,078 s each on 32 vCPUs (AMD EPYC).", "LDA single point with optical matrix elements, in VASP, 3 runs (140 atoms): 843 to 1,449 s each on 32 vCPUs (AMD EPYC)."]}